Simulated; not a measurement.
{"material": "AlN with La on 33.3% of the cation sites, as a (0001) film at +2% biaxial strain", "wanted": "its permittivity, stiffness and piezoelectric constants", "series": ["AlN with 16 X on cation sites, in a cell of 48 formula units, as a film at +2% strain: the element X changes", "AlN with n La on cation sites, in a cell of 48 formula units, as a film at +2% strain: the number n changes", "AlN with 16 La on cation sites, in a cell of 48 formula units, as a film: the strain changes"], "method": "Plane-wave PAW DFT in our DFT code, at 0 K, in a neutral periodic cell of 48 formula units, Al32La16N48, with a smooth cutoff centred at 570 eV (510 in HSE06). Structures were searched with the learned potential PET-MAD, and relaxed on the forces of r²SCAN+rVV10. The cations are in one fixed quasi-random arrangement. The film is a bulk cell with no surfaces, whose plane is held at this strain from the same composition's stress-free wurtzite phase (positive is tensile). Its height is free. Values in r²SCAN, PBEsol and LDA are each relaxed again in that functional, on its own lattice. Gaps are between the last filled and the first empty level on four k-points that include Γ, after a search for lower electronic states, and HSE06's are on the r²SCAN+rVV10 structures. Optical permittivities and Born charges are by perturbation theory, on k-points that our DFT code refines. The ions' harmonic response, the stiffness and the Berry phases are by finite differences on the k-point (¼, ¼, ¼).", "definitions": "Permittivities are relative and at fixed strain, stiffnesses are at fixed field, and piezoelectric constants are the proper ones. All are those of one domain, with no part from moving walls, hopping defects or a change of phase. Axis 3 is c, from a cation to the anion that it bonds along c, and the tensors are averaged about it. d33f = e33/C33 and e31f = e31 − e33·C13/C33 are a clamped film's, kt² = e33²/(e33² + ε₀·ε33·C33), and the sound speed is the longitudinal one at open circuit. Stiffnesses are the slopes of the stress in the strained state, and C13 is that of σ3. The effective polar frequency is that at which one vibration with all the Born charges' strength would give the ions' part of the permittivity. The shifts are means along axis 3, for a field or a strain along it, and linearity is tested only there. Coordinations are Hoppe's effective ones.", "known_errors": ["Mean errors of r²SCAN+rVV10 against measurements at room temperature, with marks that were set beforehand: undoped wurtzites' stiffness, 5% on 15 values (mark 10%); undoped wurtzites' piezoelectric constants, 17% on 6 values (mark 20%); undoped wurtzites' static permittivity, 8% on 5 values (mark 15%); AlScN's stiffness, 5% on 14 values (mark 10%) and 8% on 6 changes with doping (mark 50%); AlScN's piezoelectric constants e, 10% on 11 values (mark 20%) and 22% on 2 changes with doping (mark 50%); AlScN's piezoelectric constants d, 13% on 7 values (mark 30%); d33 in wurtzite alloys other than AlScN, 57% on 4 values (mark 30%), which misses; their gain in d33, 37% on 6 changes with doping (mark 50%); AlN alloys' coupling, 36% on 7 values (mark 30%) and 65% on 2 changes with doping (mark 50%), which misses; AlN alloys' sound speed, 6% on 5 values (mark 7%) and 20% on 3 changes with doping (mark 50%); AlN alloys' static permittivity, 19% on 8 values (mark 20%); wurtzites' optical permittivity, 12% on 11 values (mark 10%) and 37% on 5 changes with doping (mark 50%), which misses.", "For AlN and its alloys alone, the sizes were off by these amounts: static permittivity −35 to +15% (9 values); constants e −13 to +24% (14 values); constants d −22 to +28% (9 values); coupling −4 to +94% (7 values); stiffness −16 to +14% (19 values); optical permittivity −6 to −3% (3 values).", "Most alloys' measured values are films' or resonators', and laboratories differ by up to about half, so that error may not all be the method's. Strained films, GaN's piezoelectric constants and hosts other than AlN, GaN and ZnO weren't checked against measurements.", "Against denser k-meshes, in three alloys, the semilocal permittivities, stiffnesses and e33 moved by 0.2% at most, and the shears' e by under 2%.", "In 8 polar cells VASP, along our DFT code's patterns of shifts, differed on average by 12.6% in the ions' part of ε33, 1.2% in e33 and 0.3% in C33.", "In 12 nitride alloys, the standard deviation between two or three quasi-random arrangements was 0 to 8% in e33, 1 to 12% in d33f and 0 to 5% in ε33."], "phases": {"wurtzite": {"static_permittivity_33": {"r²SCAN+rVV10": 18.61, "r²SCAN": 19.06, "PBEsol": 19.54, "LDA": 19.03}, "static_permittivity_11": {"r²SCAN+rVV10": 16.56, "r²SCAN": 16.66, "PBEsol": 16.99, "LDA": 16.86}, "optical_permittivity_33": {"r²SCAN+rVV10": 5.95, "r²SCAN": 5.9, "PBEsol": 6.59, "LDA": 6.55}, "optical_permittivity_11": {"r²SCAN+rVV10": 6.01, "r²SCAN": 5.96, "PBEsol": 6.66, "LDA": 6.63}, "e33_C_per_m2": {"r²SCAN+rVV10": 1.33, "r²SCAN": 1.26, "PBEsol": 1.51, "LDA": 1.56}, "e31_C_per_m2": {"r²SCAN+rVV10": -0.71, "r²SCAN": -0.68, "PBEsol": -0.78, "LDA": -0.8}, "e15_C_per_m2": {"r²SCAN+rVV10": -0.66, "r²SCAN": -0.63, "PBEsol": -0.66, "LDA": -0.71}, "d33f_pm_per_V": {"r²SCAN+rVV10": 5.83, "r²SCAN": 5.61, "PBEsol": 7.11, "LDA": 6.97}, "e31f_C_per_m2": {"r²SCAN+rVV10": -1.28, "r²SCAN": -1.22, "PBEsol": -1.46, "LDA": -1.51}, "thickness_coupling_kt2_percent": {"r²SCAN+rVV10": 4.5, "r²SCAN": 4.0, "PBEsol": 5.8, "LDA": 6.1}, "C33_GPa": {"r²SCAN+rVV10": 228, "r²SCAN": 225, "PBEsol": 212, "LDA": 223}, "C11_GPa": {"r²SCAN+rVV10": 177, "r²SCAN": 172, "PBEsol": 174, "LDA": 182}, "C12_GPa": {"r²SCAN+rVV10": 99, "r²SCAN": 94, "PBEsol": 96, "LDA": 103}, "C13_GPa": {"r²SCAN+rVV10": 98, "r²SCAN": 96, "PBEsol": 96, "LDA": 102}, "C44_GPa": {"r²SCAN+rVV10": 49, "r²SCAN": 50, "PBEsol": 47, "LDA": 47}, "sound_speed_along_c_km_per_s": {"r²SCAN+rVV10": 7.07, "r²SCAN": 7.03, "PBEsol": 6.86, "LDA": 6.96}, "gap_eV": {"r²SCAN+rVV10": 2.08, "r²SCAN": 2.11, "PBEsol": 1.66, "LDA": 1.69, "HSE06": 2.84}, "lattice_constants_A": {"r²SCAN+rVV10": [3.445, 5.31], "r²SCAN": [3.454, 5.32], "PBEsol": [3.444, 5.292], "LDA": [3.414, 5.253]}, "what_explains_them_in_r²SCAN+rVV10": {"c_over_a": 1.541, "mean_u": 0.3904, "least_and_most_buckling_of_a_column_A": [0.16, 0.84], "volume_per_cation_site_A3": 27.29, "density_g_per_cm3": 4.765, "by_element": {"Al": {"coordination": 3.9, "bond_A": 1.942, "bader_charge_e": 2.47, "born_charge_11_33_e": [2.65, 2.73], "shift_against_N_pm_per_MV_per_cm": 0.43, "shift_against_N_pm_per_percent_of_strain": 0.65}, "La": {"coordination": 4.1, "bond_A": 2.388, "bader_charge_e": 1.8, "born_charge_11_33_e": [3.82, 3.94], "shift_against_N_pm_per_MV_per_cm": 0.83, "shift_against_N_pm_per_percent_of_strain": 1.82}, "N": {"coordination": 3.0, "bond_A": 1.968, "bader_charge_e": -2.25, "born_charge_11_33_e": [-3.04, -3.14]}}, "mean_stress_in_the_plane_GPa": 4.2, "effective_polar_frequency_11_33_per_cm": [388, 365], "ions'_part_of_the_permittivity_33": {"linear": 12.67, "between fields of ±1 MV/cm": 12.64}, "with_the_ions_clamped": {"e33_C_per_m2": -0.66, "C33_GPa": 325}, "ions'_part_of_e33_C_per_m2": {"linear": 1.99, "between strains of ±0.5%": 1.99}}}}, "changes": {"from": "AlN with La on 33.3% of the cation sites, as a (0001) film at 0% biaxial strain", "the wurtzite phase's static permittivity along c": {"r²SCAN+rVV10": 0.82, "r²SCAN": 1.04, "PBEsol": 0.83, "LDA": 0.63, "methods_agree_on_the_sign": "yes"}, "the wurtzite phase's e33, in C/m²": {"r²SCAN+rVV10": 0.18, "r²SCAN": 0.18, "PBEsol": 0.21, "LDA": 0.2, "methods_agree_on_the_sign": "yes"}, "the wurtzite phase's d33 with its plane clamped, in pm/V": {"r²SCAN+rVV10": 1.02, "r²SCAN": 1.0, "PBEsol": 1.35, "LDA": 1.23, "methods_agree_on_the_sign": "yes"}, "the wurtzite phase's thickness coupling kt², in %": {"r²SCAN+rVV10": 1.1, "r²SCAN": 1.0, "PBEsol": 1.5, "LDA": 1.5, "methods_agree_on_the_sign": "yes"}, "the wurtzite phase's C33, in GPa": {"r²SCAN+rVV10": -11, "r²SCAN": -9, "PBEsol": -13, "LDA": -15, "methods_agree_on_the_sign": "yes"}}, "r²SCAN+rVV10_structure_of_the_wurtzite_phase": {"cell_A": [[10.335, 0.0, 0.0], [0.0, 11.934, 0.0], [0.0, 0.0, 10.62]], "fractional_positions": {"Al": "0.9974 0.0240 0.9932; 0.1655 0.2405 0.9952; 0.9943 0.1525 0.2401; 0.9932 0.0200 0.5027; 0.1316 0.2626 0.4998; 0.9869 0.1739 0.7473; 0.1534 0.4112 0.7514; 0.9902 0.6826 0.2789; 0.1511 0.9354 0.2685; 0.9816 0.4995 0.5237; 0.9819 0.6731 0.7486; 0.1510 0.9221 0.7590; 0.3206 0.1686 0.2706; 0.5155 0.4039 0.2642; 0.5329 0.2488 0.4635; 0.3388 0.4913 0.0091; 0.5022 0.7379 0.9944; 0.5294 0.9200 0.2648; 0.5290 0.7504 0.5087; 0.5195 0.8994 0.7396; 0.8233 0.2440 0.9749; 0.6849 0.1491 0.2679; 0.6900 0.9926 0.5001; 0.8353 0.2476 0.5107; 0.6745 0.1560 0.7230; 0.8277 0.4118 0.7349; 0.6474 0.4931 0.9876; 0.8476 0.9236 0.2701; 0.6858 0.5045 0.5139; 0.8296 0.7504 0.5158; 0.6765 0.6665 0.7433; 0.8461 0.9273 0.7369", "La": "0.1536 0.4052 0.2354; 0.9792 0.4883 0.9775; 0.1292 0.7619 0.0106; 0.1539 0.7709 0.5043; 0.3417 0.9878 0.0059; 0.5098 0.2605 0.0304; 0.3565 0.0109 0.4878; 0.3188 0.1618 0.7264; 0.5173 0.3969 0.7368; 0.3462 0.6779 0.2400; 0.3298 0.4816 0.4886; 0.3419 0.6756 0.7559; 0.6713 0.0063 0.9926; 0.8322 0.3999 0.2616; 0.8032 0.7686 0.9932; 0.6809 0.6614 0.2504", "N": "0.9974 0.0013 0.1866; 0.1605 0.2110 0.1759; 0.9847 0.1758 0.4301; 0.1150 0.4157 0.4525; 0.0022 0.0156 0.6844; 0.1228 0.2643 0.6820; 0.9954 0.1809 0.9318; 0.1877 0.3997 0.9508; 0.9828 0.5447 0.1954; 0.1455 0.7743 0.2511; 0.9681 0.6541 0.4600; 0.1430 0.9592 0.4391; 0.9925 0.5012 0.7122; 0.1313 0.7646 0.7330; 0.9676 0.6673 0.9204; 0.1417 0.9478 0.9334; 0.3452 0.0038 0.2443; 0.5107 0.2338 0.2628; 0.3025 0.2160 0.4408; 0.5505 0.4119 0.4407; 0.3335 0.9524 0.7117; 0.5231 0.2139 0.6411; 0.3237 0.1747 0.9438; 0.4878 0.4323 0.9451; 0.3612 0.4682 0.1990; 0.5218 0.7888 0.1643; 0.3661 0.6844 0.4687; 0.5491 0.8994 0.4400; 0.3061 0.4813 0.7015; 0.5398 0.7533 0.6813; 0.3385 0.6545 0.9925; 0.5178 0.8760 0.9122; 0.6838 0.9979 0.2241; 0.8268 0.2142 0.1632; 0.6943 0.1579 0.4442; 0.8322 0.4116 0.4857; 0.6781 0.9948 0.6855; 0.8299 0.2455 0.6880; 0.6712 0.1784 0.9001; 0.7855 0.3970 0.9189; 0.6477 0.4694 0.1662; 0.8586 0.7755 0.2164; 0.6799 0.6627 0.4664; 0.8496 0.9185 0.4556; 0.6933 0.5156 0.6879; 0.8321 0.7596 0.6986; 0.6369 0.6440 0.9264; 0.8628 0.9449 0.9135"}}, "run_times": ["one phase's search with PET-MAD, and its r²SCAN+rVV10 relaxations in our DFT code (96 atoms): 301 s on 4 vCPUs (AMD EPYC).", "one phase's search with PET-MAD, and its r²SCAN+rVV10 relaxations in our DFT code (96 atoms): 223 s on 8 vCPUs (AMD EPYC).", "one phase's r²SCAN+rVV10 relaxations in our DFT code as a clamped film, with starts and steps from PET-MAD (96 atoms): 140 s on 8 vCPUs (AMD EPYC).", "r²SCAN+rVV10 relaxations and responses to fields and strains, for 1 phase, in our DFT code (96 atoms): 886 s on 16 vCPUs (AMD EPYC).", "the phases relaxed again in r²SCAN, in our DFT code, with steps from PET-MAD (96 atoms): 519 s on 8 vCPUs (Intel Xeon).", "r²SCAN relaxations and responses to fields and strains, for 1 phase, in our DFT code (96 atoms): 988 s on 16 vCPUs (AMD EPYC).", "the phases relaxed again in PBEsol, in our DFT code, with steps from PET-MAD (96 atoms): 93 s on 8 vCPUs (AMD EPYC).", "PBEsol relaxations and responses to fields and strains, for 1 phase, in our DFT code (96 atoms): 457 s on 16 vCPUs (AMD EPYC).", "the phases relaxed again in LDA, in our DFT code, with steps from PET-MAD (96 atoms): 419 s on 8 vCPUs (Intel Xeon).", "LDA relaxations and responses to fields and strains, for 1 phase, in our DFT code (96 atoms): 539 s on 16 vCPUs (AMD EPYC).", "HSE06 single points in our DFT code, with a search for lower electronic states (96 atoms): 305 s on 16 vCPUs (AMD EPYC 9755)."]}